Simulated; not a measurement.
{"formula": "CsAsF4", "space_group": "P2_1", "property": "shifts of the vibrations at Γ with pressure", "method": {"name": "harmonic modes at Γ, from force constants by perturbation theory in r²SCAN, in cells with 2% less and more volume, with the shape and atoms relaxed", "program": "The DFT code, with our own scripts for the modes and their slopes", "known_error": "In our tests on 14 insulators without moments, half of 62 measured slopes, all under 10 cm⁻¹ per GPa, were met within 0.4, and nine in ten within 1.1."}, "notes": ["A Grüneisen parameter is −d ln ν/d ln V, and a slope is that times the frequency over the bulk modulus, both at zero pressure and 0 K.", "Under 50 cm⁻¹ neither a Grüneisen parameter nor a slope counts as a value, since a small error in the forces can change them much.", "In our tests, two codes' Grüneisen parameters differed by up to 0.15 for lines above 170 cm⁻¹, and mostly by up to 0.4 for those from 90 to 150, and none under 90 was compared. For a line near 90 cm⁻¹ that pressure softens fast, they were −5.9 and −4.4.", "Polar modes are taken at their transverse frequencies.", "The cell's angles change too, so the axes' changes needn't add up to the volume's.", "The remaining notes are on the crystal's structure and ground state.", "The gap of a halide in r²SCAN is typically 25 to 35% too narrow, by our tests."], "caution": "Some of these results are doubtful; see the notes after them.", "values": {"highest_mode_slope_cm-1_per_GPa": 3.4, "highest_mode_gruneisen_parameter": 0.07, "least_gruneisen_parameter_of_modes_from_50_cm-1": -0.15, "modes": [{"frequency_cm-1": 24, "symmetry": "B", "allowed_in": "Raman and infrared", "gruneisen_parameter": null, "slope_cm-1_per_GPa": null, "kinetic_energy_and_motion": "Cs 48%, As 28%, F 24%"}, {"frequency_cm-1": 32, "symmetry": "A", "allowed_in": "Raman and infrared", "gruneisen_parameter": null, "slope_cm-1_per_GPa": null, "kinetic_energy_and_motion": "Cs 42%, As 33%, F 25%; shifts AsF₄ groups"}, {"frequency_cm-1": 44, "symmetry": "A", "allowed_in": "Raman and infrared", "gruneisen_parameter": null, "slope_cm-1_per_GPa": null, "kinetic_energy_and_motion": "Cs 53%, F 27%, As 20%"}, {"frequency_cm-1": 57, "symmetry": "B", "allowed_in": "Raman and infrared", "gruneisen_parameter": 3.0, "slope_cm-1_per_GPa": 12.2, "kinetic_energy_and_motion": "F 53%, Cs 33%"}, {"frequency_cm-1": 58, "symmetry": "A", "allowed_in": "Raman and infrared", "gruneisen_parameter": 2.3, "slope_cm-1_per_GPa": 9.3, "kinetic_energy_and_motion": "Cs 44%, F 43%"}, {"frequency_cm-1": 67, "symmetry": "A", "allowed_in": "Raman and infrared", "gruneisen_parameter": 2.6, "slope_cm-1_per_GPa": 12.5, "kinetic_energy_and_motion": "F 54%, Cs 34%"}, {"frequency_cm-1": 70, "symmetry": "B", "allowed_in": "Raman and infrared", "gruneisen_parameter": 2.2, "slope_cm-1_per_GPa": 10.8, "kinetic_energy_and_motion": "Cs 47%, F 34%, As 19%"}, {"frequency_cm-1": 73, "symmetry": "B", "allowed_in": "Raman and infrared", "gruneisen_parameter": 2.4, "slope_cm-1_per_GPa": 12.4, "kinetic_energy_and_motion": "Cs 50%, F 27%, As 23%"}, {"frequency_cm-1": 80, "symmetry": "A", "allowed_in": "Raman and infrared", "gruneisen_parameter": 2.9, "slope_cm-1_per_GPa": 16.0, "kinetic_energy_and_motion": "F 35%, Cs 35%, As 30%"}, {"frequency_cm-1": 81, "symmetry": "A", "allowed_in": "Raman and infrared", "gruneisen_parameter": 3.1, "slope_cm-1_per_GPa": 17.7, "kinetic_energy_and_motion": "F 60%, Cs 21%, As 19%"}, {"frequency_cm-1": 87, "symmetry": "A", "allowed_in": "Raman and infrared", "gruneisen_parameter": 2.1, "slope_cm-1_per_GPa": 13.2, "kinetic_energy_and_motion": "F 71%; turns AsF₄ groups"}, {"frequency_cm-1": 92, "symmetry": "B", "allowed_in": "Raman and infrared", "gruneisen_parameter": 2.0, "slope_cm-1_per_GPa": 13.0, "kinetic_energy_and_motion": "F 66%, As 18%, Cs 16%; turns AsF₄ groups"}, {"frequency_cm-1": 98, "symmetry": "A", "allowed_in": "Raman and infrared", "gruneisen_parameter": 2.6, "slope_cm-1_per_GPa": 18.1, "kinetic_energy_and_motion": "F 90%; turns AsF₄ groups"}, {"frequency_cm-1": 100, "symmetry": "B", "allowed_in": "Raman and infrared", "gruneisen_parameter": 2.0, "slope_cm-1_per_GPa": 14.1, "kinetic_energy_and_motion": "F 93%; turns AsF₄ groups"}, {"frequency_cm-1": 111, "symmetry": "B", "allowed_in": "Raman and infrared", "gruneisen_parameter": 2.6, "slope_cm-1_per_GPa": 20.4, "kinetic_energy_and_motion": "F 88%; turns AsF₄ groups"}, {"frequency_cm-1": 178, "symmetry": "A", "allowed_in": "Raman and infrared", "gruneisen_parameter": 0.55, "slope_cm-1_per_GPa": 6.9, "kinetic_energy_and_motion": "F 97%; bends AsF₄ groups"}, {"frequency_cm-1": 181, "symmetry": "B", "allowed_in": "Raman and infrared", "gruneisen_parameter": 0.72, "slope_cm-1_per_GPa": 9.2, "kinetic_energy_and_motion": "F 98%; bends AsF₄ groups"}, {"frequency_cm-1": 204, "symmetry": "B", "allowed_in": "Raman and infrared", "gruneisen_parameter": 0.28, "slope_cm-1_per_GPa": 4.1, "kinetic_energy_and_motion": "F 84%, As 16%; bends AsF₄ groups"}, {"frequency_cm-1": 205, "symmetry": "A", "allowed_in": "Raman and infrared", "gruneisen_parameter": 0.33, "slope_cm-1_per_GPa": 4.7, "kinetic_energy_and_motion": "F 84%, As 16%; bends AsF₄ groups"}, {"frequency_cm-1": 301, "symmetry": "A", "allowed_in": "Raman and infrared", "gruneisen_parameter": 0.02, "slope_cm-1_per_GPa": 0.3, "kinetic_energy_and_motion": "F 100%; bends AsF₄ groups"}, {"frequency_cm-1": 302, "symmetry": "B", "allowed_in": "Raman and infrared", "gruneisen_parameter": 0.0, "slope_cm-1_per_GPa": 0.1, "kinetic_energy_and_motion": "F 100%; bends AsF₄ groups"}, {"frequency_cm-1": 312, "symmetry": "B", "allowed_in": "Raman and infrared", "gruneisen_parameter": 0.15, "slope_cm-1_per_GPa": 3.2, "kinetic_energy_and_motion": "F 73%, As 27%; bends AsF₄ groups"}, {"frequency_cm-1": 314, "symmetry": "A", "allowed_in": "Raman and infrared", "gruneisen_parameter": 0.13, "slope_cm-1_per_GPa": 2.9, "kinetic_energy_and_motion": "F 75%, As 25%; bends AsF₄ groups"}, {"frequency_cm-1": 347, "symmetry": "A", "allowed_in": "Raman and infrared", "gruneisen_parameter": 0.17, "slope_cm-1_per_GPa": 4.1, "kinetic_energy_and_motion": "F 88%; bends AsF₄ groups"}, {"frequency_cm-1": 347, "symmetry": "B", "allowed_in": "Raman and infrared", "gruneisen_parameter": 0.11, "slope_cm-1_per_GPa": 2.6, "kinetic_energy_and_motion": "F 67%, As 33%; bends AsF₄ groups"}, {"frequency_cm-1": 365, "symmetry": "B", "allowed_in": "Raman and infrared", "gruneisen_parameter": 0.15, "slope_cm-1_per_GPa": 3.9, "kinetic_energy_and_motion": "F 84%, As 16%; stretches As–F antisymmetrically"}, {"frequency_cm-1": 381, "symmetry": "A", "allowed_in": "Raman and infrared", "gruneisen_parameter": -0.08, "slope_cm-1_per_GPa": -2.2, "kinetic_energy_and_motion": "F 66%, As 33%; stretches As–F antisymmetrically"}, {"frequency_cm-1": 414, "symmetry": "B", "allowed_in": "Raman and infrared", "gruneisen_parameter": 0.08, "slope_cm-1_per_GPa": 2.2, "kinetic_energy_and_motion": "F 99%; stretches As–F"}, {"frequency_cm-1": 434, "symmetry": "A", "allowed_in": "Raman and infrared", "gruneisen_parameter": 0.13, "slope_cm-1_per_GPa": 4.0, "kinetic_energy_and_motion": "F 100%; stretches As–F"}, {"frequency_cm-1": 571, "symmetry": "A", "allowed_in": "Raman and infrared", "gruneisen_parameter": -0.15, "slope_cm-1_per_GPa": -6.1, "kinetic_energy_and_motion": "F 79%, As 21%; stretches As–F antisymmetrically"}, {"frequency_cm-1": 572, "symmetry": "B", "allowed_in": "Raman and infrared", "gruneisen_parameter": -0.12, "slope_cm-1_per_GPa": -4.7, "kinetic_energy_and_motion": "F 78%, As 22%; stretches As–F antisymmetrically"}, {"frequency_cm-1": 627, "symmetry": "B", "allowed_in": "Raman and infrared", "gruneisen_parameter": 0.01, "slope_cm-1_per_GPa": 0.2, "kinetic_energy_and_motion": "F 79%, As 21%; stretches As–F"}, {"frequency_cm-1": 650, "symmetry": "A", "allowed_in": "Raman and infrared", "gruneisen_parameter": 0.07, "slope_cm-1_per_GPa": 3.4, "kinetic_energy_and_motion": "F 78%, As 22%; stretches As–F"}], "bulk_modulus_GPa": 14, "percent_change_of_axes_for_1_percent_of_volume": {"a": 0.26, "b": 0.38, "c": 0.49}}, "structure": {"cell": {"a": 6.611, "b": 4.809, "c": 8.495, "beta": 111.87}, "sites": [["Cs", "2a", 0.0985, 0, 0.282], ["As", "2a", 0.4565, 1.0081, 0.8086], ["F", "2a", 0.1544, -0.0049, 0.6623], ["F", "2a", 0.233, 0.4756, 0.0892], ["F", "2a", 0.4529, 0.6437, 0.7804], ["F", "2a", 0.4963, 0.586, 0.3769]], "relaxed_in": "r²SCAN", "starting_structure": "a measured one from the Crystallography Open Database"}, "ground_state": {"method": "r²SCAN", "program": "dft", "energy_above_hull_meV_per_atom": 0, "magnetic_order": "none"}, "notes_on_the_results": {"notes": ["In its harmonic spectrum, by frozen waves, a mode at Γ or on the zone's boundary is too soft, beside the calculation's noise, to be sure of its frequency or that it's real."]}, "run_times": {"this_property": ["r²SCAN relaxation in a fixed cell, 9 runs (12 atoms, 168 k-points): from 16 s (3 steps) to 34 s (7 steps) on 16 vCPUs (AMD EPYC), summing to 3.7 min.", "r²SCAN DFPT Γ-point phonons with their ground state, 3 runs (12 atoms, 36 k-points): 24 to 42 s each on 16 vCPUs (Intel Xeon), summing to 1.7 min.", "Together these used 87 vCPU-minutes."]}}